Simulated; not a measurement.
{"formula": "Ta2Rh5Ge", "space_group": "Pbam", "property": "Bader charges", "method": {"name": "r²SCAN, with Bader's analysis of the density", "program": "our DFT code", "known_error": "In our tests on over 100 crystals, our DFT code's and VASP's mean charges of an element differed by 0.01 e in the median, and by about 0.3 e at most, in perchlorates, where our DFT code's match a calculation with all the electrons."}, "notes": ["A Bader charge is not an oxidation state: in a salt it's usually smaller, and in an alloy it also counts how the atoms share the space.", "Our own script averages the atoms' charges, and gives any maximum of the density on a bond between two like atoms of a non-metal or metalloid to those atoms.", "Electrons between the atoms, as in an electride, count as an atom's unless the density has a maximum there.", "The values leave out spin–orbit coupling."], "values": {"mean_charges_e": {"Ta": 1.57, "Rh": -0.68, "Ge": 0.26}, "mean_basin_volumes_Å3": {"Ta": 12.4, "Rh": 15.9, "Ge": 12.8}}, "structure": {"cell": {"a": 5.475, "b": 10.714, "c": 3.987}, "sites": [["Ta", "4g", 0.1778, 0.1425, 0], ["Rh", "2b", 0, 0, 0.5], ["Rh", "4g", 0.1892, 0.3932, 0], ["Rh", "4h", 0.0661, 0.7446, 0.5], ["Ge", "2d", 0, 0.5, 0.5]], "relaxed_in": "r²SCAN", "starting_structure": "a calculated one from the Alexandria database"}, "ground_state": {"method": "r²SCAN", "program": "our DFT code", "energy_above_hull_meV_per_atom": 13, "magnetic_order": "none"}, "run_times": {"this_property": ["Our DFT code, r²SCAN single point with Bader charges (16 atoms, 378 k-points): 13 s on 16 vCPUs (AMD EPYC)."]}}